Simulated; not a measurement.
{"formula": "NiCoTeO6", "space_group": "P4_2nm", "property": "dielectric response", "method": {"name": "PBEsol+U (U = 3.32 eV on Co and 6.2 eV on Ni) perturbation theory, at 0 K, in its magnetic order", "program": "dft", "known_error": "In our tests of PBEsol on magnetic insulators, nearly all with a U, the electronic permittivity was typically 17% above the measured one (17 crystals, whose mean errors ran from 5 to 40%), and the static one typically 15% off, mostly too high, and at worst by about 43% (19, many measured at room temperature)."}, "notes": ["The indices and the reflectance, at normal incidence, hold well below the gap and above the vibrations, and the polarisability is by Clausius and Mossotti's relation. A single permittivity is a mean over directions, and the single index and the reflectance follow from the mean electronic permittivity. The principal indices are listed lowest first, and the birefringence is their spread.", "Tensors have x along a and y in the plane of a and b, and a Born tensor is that of the atom at its site's listed position, with a row for each direction of the field. An element's sites are numbered in the structure's order.", "The listed frequencies are harmonic, at Γ and transverse, with each degenerate set given once. Stability away from Γ wasn't calculated.", "The static permittivity is for a cell that keeps its shape, so it leaves out any part from a piezoelectric strain.", "The values leave out spin–orbit coupling.", "The remaining notes are on the crystal's structure and ground state.", "In our tests on oxides, the gap in r²SCAN with a U missed measured ones by 0.5 eV on average, and was about as often too wide as too narrow.", "r²SCAN+U can choose the wrong magnetic order, or give one to a crystal that really has none."], "caution": "Some of these results are doubtful; see the notes after them.", "structure": {"cell": {"a": 4.483, "c": 8.998}, "sites": [["Ni", "2a", 0, 0, 0], ["Co", "2a", 0, 0, 0.3334], ["Te", "2a", 0, 0, 0.6674], ["O", "4c", 0.189, 0.189, 0.4979], ["O", "4c", 0.1956, 0.1956, 0.1712], ["O", "4c", 0.202, 0.202, 0.8305]], "relaxed_in": "r²SCAN+U (U = 2.4 eV on Ni and 2.3 eV on Co)", "starting_structure": "a calculated one from the Alexandria database"}, "values": {"static_permittivity": 20.8, "electronic_permittivity": 12.0, "ionic_permittivity": 8.87, "refractive_index": 3.46, "principal_refractive_indices": [3.387, 3.497, 3.497], "birefringence": 0.11, "reflectance_below_the_gap": 0.304, "electronic_polarisability_Å3_per_formula_unit": 17.0, "static_permittivity_tensor": [[23.0, 0, 0], [0, 23.0, 0], [0, 0, 16.6]], "electronic_permittivity_tensor": [[12.2, 0, 0], [0, 12.2, 0], [0, 0, 11.5]], "born_charges_e": [{"site": "Ni", "mean": 2.17, "tensor": [[2.06, -0.09, 0], [-0.09, 2.06, 0], [0, 0, 2.38]]}, {"site": "Co", "mean": 3.57, "tensor": [[3.84, -1.72, 0], [-1.72, 3.84, 0], [0, 0, 3.03]]}, {"site": "Te", "mean": 6.63, "tensor": [[6.69, -0.49, 0], [-0.49, 6.69, 0], [0, 0, 6.52]]}, {"site": "O1", "mean": -1.68, "tensor": [[-1.25, -0.14, -0.47], [-0.14, -1.25, -0.47], [-0.32, -0.32, -2.55]]}, {"site": "O2", "mean": -2.22, "tensor": [[-2.24, -1.13, 0.54], [-1.13, -2.24, 0.54], [0.75, 0.75, -2.18]]}, {"site": "O3", "mean": -2.28, "tensor": [[-2.8, -1.98, -0.98], [-1.98, -2.8, -0.98], [-0.28, -0.28, -1.24]]}], "infrared_active_frequencies_cm-1": [125, 171, 223, 244, 274, 288, 299, 317, 343, 360, 485, 509, 522, 528, 530, 539, 573, 588, 614, 641, 697, 723], "permittivity_that_each_adds": [0.15, 0.18, 0.4, 1.3, 0.33, 0.5, 0.04, 0.12, 1.34, 0.31, 0.02, 1.52, 0.0, 1.19, 0.18, 0.03, 0.07, 0.58, 0.02, 0.56, 0.03, 0.0], "other_optical_frequencies_cm-1": [102, 186, 201, 252, 260, 300, 309, 361, 372, 540, 572, 608, 628, 694, 729], "highest_polar_longitudinal_frequency_cm-1": 723}, "ground_state": {"method": "r²SCAN+U", "program": "dft", "energy_above_hull_meV_per_atom": 48, "magnetic_order": "ferromagnetic"}, "notes_on_the_results": {"notes": ["In r²SCAN+U the gap is under 0.3 eV, so the crystal was relaxed again in PBEsol+U, with a U of 3.32 eV on Co and 6.2 eV on Ni. These results are for that crystal, and the structure that is given is the one from which it began. The new cell is the same size, and its gap on the k-mesh is 0.21 eV.", "The k-mesh may be coarse for the vibrations. It wasn't refined further, since a small error in their forces would change the static permittivity by under 4%.", "The least direct gap is only 0.45 eV in PBEsol+U, whose gaps are usually too narrow, so the electronic permittivity and the figures that grow with it may be too large. In our tests r²SCAN's ε∞ was 7% above measurement in GaAs, but 29% in Cu₂O, whose band edge has d states.", "Of the 8.87 that the ions add to the mean permittivity, 1.52 comes from the vibration at 509 cm⁻¹ (kinetic energy 93% O), 1.34 from that at 343 cm⁻¹ (55% Co, 19% O, 14% Ni and 12% Te) and 1.30 from that at 244 cm⁻¹ (53% O and 37% Ni). The lowest vibration that adds 0.1 or more is at 125 cm⁻¹ (68% Te, 12% O and 11% Ni), and adds 0.15. The polar vibrations' mean frequency, weighted by what each adds and taken over inverse squares, is 321 cm⁻¹.", "The lowest optical vibration's kinetic energy is 100% O, and the highest one's 99% O.", "With so narrow a gap the electronic permittivity can be far off."]}, "run_times": {"this_property": ["PBEsol+U single point, 12 runs (18 atoms, spin-polarised): from 14 s (36 k-points, light settings) to 65 s (288 k-points) on 4 vCPUs (Intel Xeon), summing to 6.5 min.", "PBEsol+U search for the lowest filling of the orbitals, 2 runs (18 atoms, 16 k-points, spin-polarised, light settings): 17 to 89 s each on 4 vCPUs (Intel Xeon).", "PBEsol+U relaxation (18 atoms, 100 k-points, spin-polarised, 7 steps): 19 s on 16 vCPUs (Intel Xeon).", "PBEsol+U single point with band energies (18 atoms, 216 k-points, bands at 73 k-points, spin-polarised): 35 s on 16 vCPUs (Intel Xeon).", "PBEsol+U single point with band energies (18 atoms, 216 k-points, bands at 6 k-points, spin-polarised): 45 s on 4 vCPUs (Intel Xeon).", "PBEsol+U DFPT Γ-point phonons, permittivity and Born charges with their ground state (18 atoms, 216 k-points, 288-point k-mesh for the field's response in a reduced basis, spin-polarised): 27 min on 16 vCPUs (AMD EPYC).", "PBEsol+U DFPT permittivity and Born charges with their ground state (18 atoms, 968 k-points, further k-points of its own for the field's response, spin-polarised): 4.7 min on 16 vCPUs (Intel Xeon).", "Together these used 9.2 vCPU-hours."]}}